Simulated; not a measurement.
{"formula": "C10H24BrN2NaO5", "space_group": "C2", "property": "refractive index and optical absorption", "method": {"name": "r²SCAN+rVV10 by independent particles, moved to HSE06's gap, without excitons, local fields, phonons or spin–orbit coupling", "program": "dft", "known_error": "In our tests on 54 crystals with direct gaps over 1.2 eV, it missed the refractive index measured below the gap by 3% on average, while Abbe numbers were about a quarter too high, and absorption near the edge was often only half the measured."}, "notes": ["Local fields would lower the index and the absorption most for light polarised perpendicular to its layers. In our tests on four layered semiconductors, that index less the one within the layers was 0.2 to 0.6 too high, so a large birefringence may be half the real one, and a small one many times too small or of the wrong sign.", "The onsets share the error of HSE06's gap. In our tests on 19 crystals other than halides to which it gave over 6 eV, HSE06 missed the measured gap, mostly an edge of absorption, by 0.65 eV on average, and was usually too narrow.", "The remaining notes are on the crystal's structure and ground state.", "The gap in r²SCAN+rVV10 is typically 20 to 30% too narrow, by our tests."], "caution": "Some of these results are doubtful; see the notes after them.", "values": {"refractive_index_at_long_wavelengths": 1.61, "electronic_permittivity": 2.59, "refractive_index_at_589_nm": 1.62, "refractive_index_at_589_nm_by_polarisation": {"at 13° from c": 1.61, "at 28° from a": 1.63, "along b": 1.64}, "birefringence_at_long_wavelengths": 0.033, "birefringence_at_589_nm": 0.035, "abbe_number": 53, "onset_of_direct_absorption_at_1_per_μm_eV": 6.5, "onset_above_band_gap_eV": 0.07, "onset_of_direct_absorption_at_10_per_μm_eV": 6.77, "direct_absorption_at_589_nm_per_μm": 0, "efficiency_of_an_ideal_solar_cell_0.5_μm_thick_by_direct_absorption_percent": 0.0}, "structure": {"cell": {"a": 8.939, "b": 6.441, "c": 12.957, "beta": 104.75}, "sites": [["Na", "2a", 0, 0.0001, 0], ["C", "4c", 0.0826, 0.5277, 0.3559], ["C", "4c", 0.0776, 0.7439, 0.7795], ["C", "4c", 0.115, 0.3606, 0.7835], ["C", "4c", 0.1886, 0.5663, 0.6459], ["C", "4c", 0.226, 0.7986, 0.8641], ["O", "2a", 0, 0.6392, 0], ["O", "4c", 0.1549, 0.1922, 0.1282], ["O", "4c", 0.2119, 0.9559, 0.9181], ["N", "4c", 0.0776, 0.5498, 0.7147], ["H", "4c", -0.0138, 0.7247, 0.8205], ["H", "4c", 0.0339, 0.3483, 0.833], ["H", "4c", 0.0477, 0.871, 0.7219], ["H", "4c", 0.092, 0.5506, 0.0206], ["H", "4c", 0.1025, 0.2277, 0.73], ["H", "4c", 0.0858, 0.3892, 0.4048], ["H", "4c", 0.1092, 0.6662, 0.4054], ["H", "4c", 0.1627, 0.5126, 0.3056], ["H", "4c", 0.1776, 0.4252, 0.5982], ["H", "4c", 0.1572, 0.7022, 0.5948], ["H", "4c", 0.2325, 0.3742, 0.8324], ["H", "4c", 0.1957, 0.0818, 0.3022], ["Br", "2b", 0, 0.046, 0.5]], "relaxed_in": "r²SCAN+rVV10", "starting_structure": "a measured one from the Crystallography Open Database"}, "ground_state": {"method": "r²SCAN+rVV10", "program": "dft", "energy_above_hull_meV_per_atom": 121, "magnetic_order": "none"}, "notes_on_the_results": {"notes": ["Every transition is moved up by 0.91 eV, which makes the least direct gap 6.46 eV, as in HSE06. The band gap in HSE06 is 6.43 eV, and without phonons nothing is absorbed between the two.", "The transition across r²SCAN+rVV10's least direct gap, at Γ, is weak: its Kane energy 2|p|²/m is 0.43 eV, as a mean over polarisations. The first transition at that point whose mean Kane energy is 1 eV or more lies 0.28 eV higher.", "Some polarisation reaches 1 per μm at 6.46 eV, and at 6.56 eV all of them do, a spread of 0.10 eV. The first polarisation lies along b and the last along a, 90° apart.", "Up to 13 eV, the mean ε₂, smoothed, has peaks of 3.0 at 7.6 eV and 2.4 at 10.1 eV.", "Spin–orbit coupling, which is left out, narrows the band gap by 0.10 eV, and may move the onsets by as much.", "The remaining notes are on the crystal's structure and ground state.", "Its volume ends 6% smaller than in the measured structure from which it began. The calculation leaves out thermal and zero-point expansion."]}, "run_times": {"this_property": ["HSE06 single point with band energies (43 atoms, 16 k-points, bands at 5 k-points): 54 s on 16 vCPUs (AMD EPYC).", "r²SCAN+rVV10 single point with independent-particle optics, 2 runs (43 atoms, 50 k-points): 27 s (1 k-point for the optics, 71 empty bands) and 3.2 min (100 empty bands) on 16 vCPUs (AMD EPYC).", "Together these used 73 vCPU-minutes."]}}